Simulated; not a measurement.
{"formula": "BaAuGa2Si", "space_group": "Imm2", "property": "relaxed structure and formation energy", "method": {"name": "r²SCAN", "program": "dft", "known_error": "On alloys and other crystals with few anions or none in our tests, it missed measured formation enthalpies by 0.05 eV per atom and volumes by 1.5% on average. Its competing phases and elements may have used any of our builds. Put on one zero, their energies agreed within 0.13 meV per atom in nine of ten, but about one magnetic run in fifty ended in another state."}, "notes": ["A learned potential took the relaxation's first steps, and DFT finished it. No distortion of lower symmetry was looked for, except any that an order of spins or orbitals brings, so the crystal may be unstable against one.", "The values with spin–orbit coupling rest on a further run, with no atom moved. All the others leave it out.", "The hull is built from a list of measured and predicted phases of these elements, in the same method. Most of those were relaxed by a learned potential and then loosely by DFT, which in a few left the potential's cell as it was.", "In our tests the cohesive energies of 22 transition metals missed by 0.4 eV per atom on average, and a compound carries its elements' errors in proportion.", "The states at the Fermi level are averaged over about 0.1 eV.", "A label such as Ga1 counts that element's sites, in the structure's order.", "The formation energy is relative to bcc Ba, fcc Au, α-Ga and diamond Si.", "Our list of phases has no other structure of this formula, so none was compared."], "values": {"formation_energy_eV_per_atom": -0.488, "energy_above_hull_meV_per_atom": 57, "cohesive_energy_eV_per_atom": 3.65, "band_gap_eV": 0.0, "states_at_fermi_level_per_eV_per_atom": 0.34, "unenhanced_sommerfeld_coefficient_mJ_per_K2_per_mol_of_atoms": 0.79, "density_g_per_cm3": 7.64, "volume_Å3_per_atom": 21.81, "magnetic_order": "none", "formation_energy_with_spin_orbit_eV_per_atom": -0.496, "band_gap_with_spin_orbit_eV": 0.0, "states_at_fermi_level_with_spin_orbit_per_eV_per_atom": 0.34, "dimensions_of_bonding": 3, "is_polar": true, "nearest_neighbours_Å": {"Ga–Si": 2.58, "Au–Si": 2.6, "Ba–Ga": 3.43}, "neighbours": {"Ba": "8 Ga (4 at 3.43, 2 at 3.46 and 2 at 3.53 Å), 4 Au (2 at 3.46 and 2 at 3.53 Å) and 4 Si at 3.47 Å [1 more Si at 3.98 Å]", "Au": "2 Si at 2.60 Å, 6 Ga (2 at 2.69 and 4 at 3.20 Å) and 4 Ba (2 at 3.46 and 2 at 3.53 Å)", "Ga1": "1 Si at 2.58 Å, 2 Ga at 2.65 Å, 2 Au at 2.69 Å and 4 Ba at 3.43 Å", "Ga2": "2 Si at 2.64 Å, 2 Ga at 2.65 Å, 4 Au at 3.20 Å and 4 Ba (2 at 3.46 and 2 at 3.53 Å)", "Si": "3 Ga (1 at 2.58 and 2 at 2.64 Å), 2 Au at 2.60 Å and 4 Ba at 3.47 Å [1 more Ba at 3.98 Å]"}, "lowest_mixture_of_other_formulas": [{"formula": "BaAuGa3", "space_group": "Cmcm", "share_of_atoms": 0.667, "formation_energy_eV_per_atom": -0.594, "structure_is_by_analogy": true}, {"formula": "Ba4Au3Si20", "space_group": "Pm-3n", "share_of_atoms": 0.203, "formation_energy_eV_per_atom": -0.325, "structure_is_from": "the Materials Project"}, {"formula": "Ba2AuSi3", "space_group": "Fddd", "share_of_atoms": 0.079, "formation_energy_eV_per_atom": -0.658, "structure_is_by_analogy": true}, {"formula": "BaAu3Si", "space_group": "P4/nmm", "share_of_atoms": 0.052, "formation_energy_eV_per_atom": -0.612, "structure_is_from": "OQMD"}], "energy_above_that_mixture_meV_per_atom": 57}, "structure": {"cell": {"a": 4.534, "b": 4.514, "c": 10.657}, "sites": [["Ba", "2a", 0, 0, 0], ["Au", "2b", 0, 0.5, 0.2459], ["Ga", "2a", 0, 0, 0.384], ["Ga", "2b", 0, 0.5, 0.7543], ["Si", "2a", 0, 0, 0.6263]], "relaxed_in": "r²SCAN", "before_relaxation": {"source": "a calculated one from the Alexandria database", "space_group": "Imm2", "cell": {"a": 4.574, "b": 4.599, "c": 10.672}, "sites": [["Ba", "2a", 0, 0, 0], ["Au", "2b", 0, 0.5, 0.2451], ["Ga", "2a", 0, 0, 0.3844], ["Ga", "2b", 0, 0.5, 0.7526], ["Si", "2a", 0, 0, 0.6263]]}}, "notes_on_the_results": {"notes": ["No moments survive from a start with parallel spins."]}, "run_times": {"relaxation_and_ground_state": ["The learned potential PET-MAD, first guess at the structure, which DFT may not use (5 atoms): 13 s on 4 vCPUs (AMD EPYC).", "r²SCAN single point, 4 runs (5 atoms): from 9 s (75 k-points, spin-polarised) to 23 s (864 k-points) on 4 vCPUs (AMD EPYC), summing to 53 s.", "r²SCAN relaxation (5 atoms, 432 k-points, 5 steps): 21 s on 4 vCPUs (AMD EPYC).", "r²SCAN single point with band energies (5 atoms, 432 k-points, bands at 348 k-points): 34 s on 4 vCPUs (AMD EPYC).", "r²SCAN single point with density of states (5 atoms, 243 k-points, 1,944-point k-mesh for the density of states): 14 s on 4 vCPUs (AMD EPYC).", "r²SCAN+SOC single point with density of states (5 atoms, 243 k-points, 1,944-point k-mesh for the density of states): 27 s on 16 vCPUs (AMD EPYC).", "Together these used 16 vCPU-minutes."]}}